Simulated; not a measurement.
{"formula": "CsSH", "space_group": "I4/m", "property": "orbital make-up of the electronic states", "method": {"name": "r²SCAN+rVV10, with Löwdin's projections of the states", "program": "our DFT code", "known_error": "In our tests on 61 crystals, our DFT code and VASP agreed within 0.05 eV on a centre and 1 point on a share nine times in ten, but another choice of orbitals often changes a share by 10 to 60% of itself, and typically moves a centre by 0.1 eV, or by 0.3 for an early metal's d and 0.7 for a metal's p."}, "notes": ["Our DFT code projects the states on free atoms' orbitals, made orthogonal by Löwdin's method, and our own script averages over energy, so counts and shares are approximate.", "A shell's centre is the mean energy of the middle 80% of its filled states, over all its element's atoms, and its marks are the means around their 10% and 90% points. Its count includes its share of the bonds, so a formally empty shell has one too.", "Energies are from the valence-band top, and states are counted down to −12 eV, or −17 for Cs 5p and S 3p. A shell may have gaps between its marks, so its centre is a mean and needn't be a level. Weight in a distant band can pull a mark far out, and the centre too.", "The shares of the highest filled and the lowest empty state are means over any states that are degenerate with them. Those within 0.3 eV can differ, since a flatter band nearby can outweigh that state.", "The empty d shell of Cs isn't projected on, so the other atoms' shares take in part of that weight.", "These states are calculated without spin–orbit coupling, which would split Cs 5p.", "The remaining notes are on the crystal's structure and ground state.", "The gap in r²SCAN+rVV10 is typically 20 to 30% too narrow, by our tests."], "caution": "Some of these results are doubtful; see the notes after them.", "structure": {"cell": {"a": 8.164, "c": 9.072}, "sites": [["Cs", "4d", 0, 0.5, 0.25], ["Cs", "4e", 0, 0, 0.2317], ["H", "8h", 0.2592, 0.418, 0], ["S", "8h", 0.2519, 0.7415, 0]], "relaxed_in": "r²SCAN+rVV10", "starting_structure": "a calculated one from the Materials Project"}, "values": {"filled_shells": {"Cs 5p": {"electrons_per_atom": 6.0, "centre_eV": -7.57, "lower_mark_eV": -8.0, "upper_mark_eV": -7.2}, "H 1s": {"electrons_per_atom": 0.8, "centre_eV": -6.54, "lower_mark_eV": -11.9, "upper_mark_eV": -3.8}, "S 3p": {"electrons_per_atom": 5.0, "centre_eV": -1.14, "lower_mark_eV": -4.1, "upper_mark_eV": -0.2}}, "shares_within_0.3_eV_of_the_valence_band_top_percent": {"S 3p": 96, "the rest": 4}, "shares_within_0.3_eV_of_the_conduction_band_bottom_percent": {"H 1s": 17, "S 3p": 16, "the rest": 67}, "shares_of_the_highest_filled_state_percent": {"S 3p": 99, "the rest": 1}, "shares_of_the_lowest_empty_state_percent": {"S 3p": 18, "H 1s": 18, "the rest": 64}}, "ground_state": {"method": "r²SCAN+rVV10", "program": "our DFT code", "energy_above_hull_meV_per_atom": 0, "magnetic_order": "none"}, "notes_on_the_results": {"notes": ["The highest energy at which Cs 5p holds most of the states is −7.07 eV, and the next band begins 2.70 eV above that.", "The rest of the states lies in shells that aren't named, such as most elements' outer s, or in no orbital, as between the atoms. At the conduction-band bottom it is so large that the named shells are a poor description. Most metals' empty p shells aren't projected on, so their neighbours' counts and shares take in part of that weight.", "The remaining notes are on the crystal's structure and ground state.", "Only estimates put some other structures of this formula higher, so one may still be lower. They rest partly on a stored DFT result in VASP's r²SCAN, shifted by a fit to the scale of our DFT code's r²SCAN+rVV10, and partly on a structure that a learned potential relaxed, and DFT didn't."]}, "run_times": {"this_property": ["Our DFT code, r²SCAN+rVV10 single point with density of states (12 atoms, 5×5×5 k-mesh, 10×10×10 k-mesh for the density of states): 15 s on 16 vCPUs (AMD EPYC)."]}}